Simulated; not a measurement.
{"material": "Ni₂B on In₂AsP(001)", "family": "metallic compounds on III–V and II–VI semiconductors", "design": {"semiconductor": "In2AsP", "face": "(001)", "contact": "Ni2B"}, "name": "Ni₂B on In₂AsP(001)", "semiconductor": "In2AsP", "semiconductor_face": "(001)", "contact": "Ni2B", "contact_structure": "relaxed from COD 1511265", "contact_space_group": "I4/mcm", "spin": "none, so any magnetic order is left out", "terminating_element": null, "segregated_element": null, "method": "Periodic cells of alternating semiconductor and contact, each with two interfaces and its own orientation of the contact, which takes the strain. The learned potential PET-MAD chose each cell's endings and arrangement. Our DFT code then relaxed all but the semiconductor's middle in r²SCAN (PAW, 480 eV). A barrier joins r²SCAN's Fermi level to the bulk's HSE06 band edges through the electrostatic potential in that middle, with spin–orbit coupling in the valence edge. It and the interface energy are means of the cell's two interfaces. The interface energy is against the bulk semiconductor and the strained contact, whose strain energy is the learned potential's, at the chemical potentials given, which are in the middle of any range that is left free, and against the pure element for any added atoms. That with no reservoir has each cell at the potentials that favour it least, of those that the two crystals allow with the difference between the two mixed elements held as given. A relaxation has settled once its forces are under 0.12 eV/Å and the next step promises under 0.03 eV, or once they are under 0.35 eV/Å and two steps have gained under 0.03 eV.", "check_against_measurements": {"summary": "This method failed its comparison with measurements on such contacts. Against 47 published barriers of cleanly laid contacts on III–V crystals, nearly all pure metals and two on an antimony-covered face, it was 0.30 eV off (root mean square), and 0.19 eV too low on average. The difference between two contacts on one crystal was 0.22 eV off, which is worse than the 0.17 eV of predicting none, though the difference between two semiconductors under one metal did beat that. These compounds, the ordered alloys and interface energies are unchecked. So these values are this method's, and aren't known to be a real contact's.", "properties": {}}, "notes": ["arsenic's chemical potential is against its layers as r²SCAN relaxed them, which lie much further apart than in grey arsenic", "every interface is clean and at 0 K; the search lets the outer 3 to 4 Å of each crystal mix, which for a reactive metal can take up most or all of the contact, as that may be only 11 Å thick", "the search is short and can miss the lowest arrangement, and the barriers have no image lowering or band bending", "the k-mesh is shifted to leave out the zone's centre, so states at a band's very edge aren't sampled; a negative barrier means that the Fermi level lies in the band, and its size is rough", "VASP supplied the band edges' small steps from the k-mesh to the true extrema, and the spin–orbit shift", "the two mixed elements' chemical potentials differ as the energies of formation of InAs and InP do, or as nearly as the contact allows", "In₂AsP is an ordered crystal, which stands for the alloy with equal parts"], "caution": "Some of these results are doubtful; see the notes after them.", "electron_barrier_eV": 0.11, "hole_barrier_eV": 0.64, "hse06_band_gap_eV": 0.75, "interface_energy_J_per_m2": 0.99, "interface_energy_with_no_reservoir_J_per_m2": 1.31, "values_are": "means over the cells", "cells_without_a_result": 0, "barrier_standard_error_eV": 0.1, "barrier_standard_error_is": "from the 0.14 eV by which such a contact's cells usually scatter", "chemical_potentials_against_the_elements_eV": {"In": -0.37, "As": -0.39, "P": -0.37, "Ni": -0.22, "B": -0.43}, "cells": [{"contact_face": "(101)", "contact_strains_percent": [2.3, -5.4], "area_angstrom2": 108.3, "formula": "As27B61In54Ni126P32", "electron_barrier_eV": 0.2, "hole_barrier_eV": 0.55, "interface_energy_J_per_m2": 0.99, "k_mesh": [4, 2, 1], "largest_force_eV_per_angstrom": 0.038, "relaxation_settled": true, "thickest_mixed_layer_angstrom": 0.2, "contact_atoms": 187, "contact_atoms_over_3.6_angstrom_from_the_semiconductors": 122, "structure_from_the_learned_potential": {"lattice_angstrom": [[4.247, 8.496, 0.0], [-8.495, 8.496, 0.0], [-3.972, -1.603, 42.603]], "species": ["Ni", "Ni", "Ni", "Ni", "Ni", "Ni", "Ni", "Ni", "Ni", "Ni", "Ni", "Ni", "Ni", "Ni", "B", "B", "B", "B", "B", "B", "B", "Ni", "Ni", "Ni", "Ni", "Ni", "Ni", "Ni", "B", "B", "B", "B", "Ni", "B", "B", "Ni", "Ni", "Ni", "Ni", "Ni", "Ni", "Ni", "Ni", "Ni", "Ni", "Ni", "Ni", "Ni", "P", "P", "P", "P", "P", "P", "P", "In", "In", "In", "In", "In", "In", "As", "As", "As", "As", "As", "As", "In", "In", "In", "In", "In", "In", "P", "P", "P", "P", "P", "P", "In", "In", "In", "In", "In", "In", "As", "As", "As", "As", "As", "As", "In", "In", "In", "In", "In", "In", "P", "P", "P", "P", "P", "P", "In", "In", "In", "In", "In", "In", "As", "As", "As", "As", "As", "As", "In", "In", "In", "In", "In", "In", "P", "P", "P", "P", "P", "P", "In", "In", "In", "In", "In", "In", "As", "As", "As", "As", "As", "As", "In", "In", "In", "In", "In", "In", "P", "P", "P", "P", "P", "P", "In", "In", "In", "In", "In", "In", "As", "As", "As", "Ni", "Ni", "Ni", "P", "Ni", "Ni", "Ni", "Ni", "Ni", "Ni", "Ni", "Ni", "Ni", "Ni", "B", "B", "B", "Ni", "B", "B", "B", "Ni", "Ni", "Ni", "Ni", "Ni", "Ni", "Ni", "B", "B", "B", "B", "B", "B", "B", "Ni", "Ni", "Ni", "Ni", "Ni", "Ni", "Ni", "Ni", "Ni", "Ni", "Ni", "Ni", "Ni", "Ni", "B", "B", "B", "B", "B", "B", "B", "Ni", "Ni", "Ni", "Ni", "Ni", "Ni", "Ni", "Ni", "Ni", "Ni", "Ni", "Ni", "Ni", "Ni", "B", "B", "B", "B", "B", "B", "B", "Ni", "Ni", "Ni", "Ni", "Ni", "Ni", "Ni", "Ni", "Ni", "Ni", "Ni", "Ni", "Ni", "Ni", "B", "B", "B", "B", "B", "B", "B", "Ni", "Ni", "Ni", "Ni", "Ni", "Ni", "Ni", "Ni", "Ni", "Ni", "Ni", "Ni", "Ni", "Ni", "B", "B", "B", "B", "B", "B", "B", "Ni", "Ni", "Ni", "Ni", "Ni", "Ni", "Ni", "Ni", "Ni", "Ni", "Ni", "Ni", "Ni", "Ni", "B", "B", "B", "B", "B", "B", "B"], "cartesian_positions_angstrom": [[-4.245, 13.578, -18.129], [-0.629, 6.304, -18.12], [-5.472, 7.506, -18.113], [2.433, 8.734, -18.119], [1.188, 2.64, -18.121], [-2.435, 9.936, -18.111], [-3.634, 3.874, -18.089], [1.302, 6.993, -17.03], [-5.405, 11.872, -17.001], [-0.53, 10.642, -16.98], [-3.544, 8.188, -16.98], [-2.354, 14.279, -16.963], [0.107, 0.884, -16.958], [-1.733, 4.594, -16.95], [2.647, 5.354, -16.807], [-0.376, 2.907, -16.778], [-4.007, 10.213, -16.777], [0.852, 8.993, -16.764], [-0.96, 12.646, -16.734], [-2.19, 6.542, -16.692], [-7.039, 7.741, -16.695], [-1.057, 8.216, -16.482], [-5.9, 9.411, -16.472], [0.78, 4.558, -16.464], [1.967, 10.668, -16.442], [-2.882, 11.885, -16.419], [-4.657, 15.427, -16.391], [-4.016, 5.752, -16.345], [-4.231, 9.004, -15.276], [0.619, 7.745, -15.28], [-0.555, 1.689, -15.259], [-1.147, 11.436, -15.238], [-0.628, 6.18, -15.222], [-6.016, 12.651, -15.209], [-3.037, 15.039, -15.15], [-5.48, 7.376, -15.155], [2.446, 8.592, -15.165], [-2.377, 9.81, -15.151], [-7.199, 11.014, -15.121], [-0.966, 3.623, -14.893], [-3.618, 3.766, -14.854], [2.03, 6.164, -14.874], [-4.674, 11.014, -14.87], [0.178, 9.757, -14.823], [-1.658, 13.421, -14.809], [-2.972, 7.412, -14.739], [-7.738, 8.578, -14.721], [-4.187, 13.432, -14.716], [0.716, 4.643, -14.083], [-1.043, 8.065, -14.065], [2.017, 10.606, -14.03], [-5.84, 9.404, -14.004], [-2.814, 11.702, -13.978], [-4.124, 5.777, -13.916], [-4.723, 15.461, -13.841], [-4.304, 8.095, -12.19], [-4.214, 13.118, -12.056], [0.077, 12.238, -12.014], [0.017, 0.507, -11.965], [0.04, 3.403, -11.892], [-0.098, 9.273, -11.912], [2.058, 8.511, -10.552], [-6.314, 12.725, -10.514], [-2.251, 8.56, -10.535], [-2.054, 4.253, -10.512], [-2.074, 12.823, -10.522], [-6.361, 8.397, -10.491], [-2.168, 10.675, -8.954], [-2.122, 14.856, -8.896], [-6.323, 10.574, -8.956], [2.109, 6.387, -8.978], [2.119, 10.618, -8.945], [-2.113, 6.413, -8.981], [0.0, 10.62, -7.501], [-4.247, 6.372, -7.501], [-4.247, 10.62, -7.501], [-4.247, 14.868, -7.501], [0.0, 2.124, -7.501], [0.0, 6.372, -7.501], [0.0, 12.744, -6.048], [-4.247, 8.496, -6.048], [-4.247, 12.744, -6.048], [0.0, 0.0, -6.048], [0.0, 4.248, -6.048], [0.0, 8.496, -6.048], [-2.124, 12.744, -4.501], [-6.371, 8.496, -4.501], [-6.371, 12.744, -4.501], [2.124, 8.496, -4.501], [-2.124, 4.248, -4.501], [-2.124, 8.496, -4.501], [-2.124, 10.62, -2.952], [-2.124, 14.868, -2.952], [-6.371, 10.62, -2.952], [2.124, 6.372, -2.952], [2.124, 10.62, -2.952], [-2.124, 6.372, -2.952], [0.0, 10.62, -1.5], [-4.247, 6.372, -1.5], [-4.247, 10.62, -1.5], [-4.247, 14.868, -1.5], [0.0, 2.124, -1.5], [0.0, 6.372, -1.5], [0.0, 12.744, -0.047], [-4.247, 8.496, -0.047], [-4.247, 12.744, -0.047], [0.0, 0.0, -0.047], [0.0, 4.248, -0.047], [0.0, 8.496, -0.047], [-2.124, 12.744, 1.5], [-6.371, 8.496, 1.5], [-6.371, 12.744, 1.5], [2.124, 8.496, 1.5], [-2.124, 4.248, 1.5], [-2.124, 8.496, 1.5], [-2.124, 10.62, 3.048], [-2.124, 14.868, 3.048], [-6.371, 10.62, 3.048], [2.124, 6.372, 3.048], [2.124, 10.62, 3.048], [-2.124, 6.372, 3.048], [0.0, 10.62, 4.501], [-4.247, 6.372, 4.501], [-4.247, 10.62, 4.501], [-4.247, 14.868, 4.501], [0.0, 2.124, 4.501], [0.0, 6.372, 4.501], [0.0, 12.744, 5.954], [-4.247, 8.496, 5.954], [-4.247, 12.744, 5.954], [0.0, 0.0, 5.954], [0.0, 4.248, 5.954], [0.0, 8.496, 5.954], [-2.124, 12.744, 7.501], [-6.371, 8.496, 7.501], [-6.371, 12.744, 7.501], [2.124, 8.496, 7.501], [-2.124, 4.248, 7.501], [-2.124, 8.496, 7.501], [-2.114, 10.622, 9.038], [-2.134, 14.84, 9.042], [-6.462, 10.647, 9.055], [2.143, 6.374, 9.084], [2.202, 10.584, 9.055], [-2.137, 6.406, 9.024], [-4.25, 6.367, 10.464], [-4.276, 10.571, 10.436], [-0.033, 6.439, 10.473], [0.039, 10.574, 10.494], [-4.208, 14.84, 10.55], [-0.017, 2.096, 10.669], [-5.032, 8.522, 11.85], [-3.544, 4.172, 11.828], [-4.28, 12.618, 11.933], [-0.548, 4.361, 11.95], [-0.093, 8.556, 12.049], [-8.01, 8.364, 12.235], [-2.642, 7.302, 13.111], [2.157, 6.132, 13.12], [-1.586, 13.334, 13.15], [-2.16, 5.172, 14.004], [-5.692, 12.557, 14.101], [-0.953, 11.273, 14.149], [0.854, 3.152, 14.165], [-0.346, 1.429, 14.188], [-2.738, 14.982, 14.217], [-3.944, 8.813, 14.228], [0.883, 7.684, 14.228], [0.355, 5.241, 14.405], [-3.264, 12.438, 14.445], [3.381, 7.601, 14.473], [-1.452, 8.839, 14.476], [-4.486, 6.374, 14.517], [-2.663, 2.754, 14.564], [-2.761, 10.439, 14.584], [2.065, 9.263, 14.591], [-3.949, 4.347, 14.57], [-6.263, 9.983, 14.567], [-0.917, 6.81, 14.612], [-5.758, 8.035, 14.638], [-4.53, 14.123, 14.646], [-0.726, 3.484, 15.739], [-4.368, 10.768, 15.767], [0.446, 9.563, 15.8], [-7.439, 8.314, 15.806], [-2.562, 7.117, 15.801], [2.271, 5.919, 15.815], [-1.358, 13.187, 15.823], [0.077, 11.566, 15.954], [-1.135, 5.487, 15.963], [-4.765, 12.778, 15.991], [-2.948, 9.142, 16.054], [-5.993, 6.715, 16.058], [1.88, 7.936, 16.068], [0.681, 1.791, 16.055], [-6.638, 11.942, 16.29], [-2.976, 4.693, 16.309], [-1.77, 10.74, 16.368], [3.048, 9.537, 16.386], [0.027, 7.098, 16.395], [-4.813, 8.322, 16.413], [-3.599, 14.387, 16.411], [-2.589, 2.617, 17.427], [0.461, 5.002, 17.421], [-4.389, 6.224, 17.441], [3.479, 7.451, 17.442], [-3.182, 12.293, 17.436], [-6.222, 9.886, 17.439], [-1.37, 8.662, 17.443], [-2.002, 13.923, 17.732], [-8.08, 9.078, 17.713], [-1.398, 4.229, 17.686], [-3.22, 7.864, 17.726], [-5.053, 11.518, 17.681], [1.623, 6.645, 17.723], [-0.191, 10.288, 17.727], [-6.703, 7.454, 17.961], [-0.035, 2.607, 17.915], [-1.851, 6.231, 17.928], [-3.682, 9.894, 17.946], [-5.495, 13.509, 17.924], [1.176, 8.676, 17.949], [-0.629, 12.299, 17.935], [-3.597, 14.225, 19.093], [3.089, 9.381, 19.089], [-2.977, 4.52, 19.086], [-4.797, 8.162, 19.097], [-6.626, 11.8, 19.086], [0.048, 6.944, 19.086], [-1.773, 10.591, 19.094], [-2.216, 12.592, 19.32], [-4.04, 16.232, 19.329], [-1.609, 2.885, 19.315], [-3.424, 6.519, 19.325], [-5.254, 10.164, 19.331], [1.425, 5.306, 19.313], [-0.401, 8.95, 19.334], [-5.293, 5.721, 19.611], [-7.112, 9.361, 19.61], [-0.438, 4.507, 19.596], [-2.261, 8.147, 19.613], [-4.085, 11.789, 19.604], [2.593, 6.931, 19.609], [0.776, 10.579, 19.603], [-6.677, 7.288, 20.713], [-0.002, 2.438, 20.704], [-1.816, 6.074, 20.708], [-3.644, 9.721, 20.714], [-5.463, 13.356, 20.712], [1.211, 8.505, 20.704], [-0.609, 12.144, 20.709], [-3.684, 5.276, 20.975], [-5.509, 8.916, 20.991], [1.169, 4.062, 20.982], [-0.653, 7.704, 20.98], [-2.482, 11.348, 20.985], [-4.294, 14.985, 20.978], [2.38, 10.13, 20.985], [-4.132, 7.282, 21.217], [-5.95, 10.924, 21.217], [0.723, 6.067, 21.208], [-1.104, 9.713, 21.216], [-2.926, 13.347, 21.218], [3.756, 8.495, 21.214], [-2.314, 3.64, 21.213], [-5.267, 5.563, 22.354], [-7.086, 9.211, 22.367], [-0.41, 4.355, 22.353], [-2.23, 7.993, 22.356], [-4.054, 11.639, 22.383], [2.626, 6.773, 22.357], [0.798, 10.421, 22.357], [-3.9, 3.93, 22.595], [-5.71, 7.574, 22.591], [0.967, 2.718, 22.589], [-0.852, 6.35, 22.603], [-2.681, 10.0, 22.601], [-4.496, 13.634, 22.61], [2.176, 8.784, 22.586], [-2.715, 5.553, 22.871], [-4.539, 9.204, 22.883], [2.144, 4.334, 22.884], [0.318, 7.971, 22.875], [-1.515, 11.628, 22.878], [-3.32, 15.251, 22.882], [-0.895, 1.912, 22.872], [-4.097, 7.124, 23.962], [-5.927, 10.76, 24.002], [0.755, 5.899, 24.006], [-1.078, 9.544, 23.972], [-2.898, 13.182, 24.026], [3.785, 8.332, 23.965], [-2.3, 3.47, 23.959], [-1.098, 5.096, 24.253], [-2.932, 8.749, 24.261], [-4.738, 12.369, 24.344], [1.93, 7.533, 24.233], [0.07, 11.175, 24.271], [-5.962, 6.326, 24.225], [0.707, 1.458, 24.285]]}, "structure_relaxed_in_r2scan": {"lattice_angstrom": [[4.247, 8.496, 0.0], [-8.495, 8.496, 0.0], [-3.997, -1.594, 42.574]], "species": ["Ni", "Ni", "Ni", "Ni", "Ni", "Ni", "Ni", "Ni", "Ni", "Ni", "Ni", "Ni", "Ni", "Ni", "B", "B", "B", "B", "B", "B", "B", "Ni", "Ni", "Ni", "Ni", "Ni", "Ni", "Ni", "B", "B", "B", "B", "Ni", "B", "B", "Ni", "Ni", "Ni", "Ni", "Ni", "Ni", "Ni", "Ni", "Ni", "Ni", "Ni", "Ni", "Ni", "P", "P", "P", "P", "P", "P", "P", "In", "In", "In", "In", "In", "In", "As", "As", "As", "As", "As", "As", "In", "In", "In", "In", "In", "In", "P", "P", "P", "P", "P", "P", "In", "In", "In", "In", "In", "In", "As", "As", "As", "As", "As", "As", "In", "In", "In", "In", "In", "In", "P", "P", "P", "P", "P", "P", "In", "In", "In", "In", "In", "In", "As", "As", "As", "As", "As", "As", "In", "In", "In", "In", "In", "In", "P", "P", "P", "P", "P", "P", "In", "In", "In", "In", "In", "In", "As", "As", "As", "As", "As", "As", "In", "In", "In", "In", "In", "In", "P", "P", "P", "P", "P", "P", "In", "In", "In", "In", "In", "In", "As", "As", "As", "Ni", "Ni", "Ni", "P", "Ni", "Ni", "Ni", "Ni", "Ni", "Ni", "Ni", "Ni", "Ni", "Ni", "B", "B", "B", "Ni", "B", "B", "B", "Ni", "Ni", "Ni", "Ni", "Ni", "Ni", "Ni", "B", "B", "B", "B", "B", "B", "B", "Ni", "Ni", "Ni", "Ni", "Ni", "Ni", "Ni", "Ni", "Ni", "Ni", "Ni", "Ni", "Ni", "Ni", "B", "B", "B", "B", "B", "B", "B", "Ni", "Ni", "Ni", "Ni", "Ni", "Ni", "Ni", "Ni", "Ni", "Ni", "Ni", "Ni", "Ni", "Ni", "B", "B", "B", "B", "B", "B", "B", "Ni", "Ni", "Ni", "Ni", "Ni", "Ni", "Ni", "Ni", "Ni", "Ni", "Ni", "Ni", "Ni", "Ni", "B", "B", "B", "B", "B", "B", "B", "Ni", "Ni", "Ni", "Ni", "Ni", "Ni", "Ni", "Ni", "Ni", "Ni", "Ni", "Ni", "Ni", "Ni", "B", "B", "B", "B", "B", "B", "B", "Ni", "Ni", "Ni", "Ni", "Ni", "Ni", "Ni", "Ni", "Ni", "Ni", "Ni", "Ni", "Ni", "Ni", "B", "B", "B", "B", "B", "B", "B"], "cartesian_positions_angstrom": [[-4.252, 13.577, -18.106], [-0.619, 6.3, -18.107], [-5.464, 7.507, -18.096], [2.434, 8.728, -18.103], [1.198, 2.639, -18.111], [-2.431, 9.942, -18.094], [-3.635, 3.877, -18.081], [1.304, 6.987, -17.008], [-5.399, 11.862, -16.979], [-0.521, 10.635, -16.967], [-3.544, 8.193, -16.963], [-2.36, 14.28, -16.957], [0.1, 0.893, -16.956], [-1.737, 4.599, -16.945], [2.649, 5.347, -16.774], [-0.381, 2.912, -16.78], [-4.009, 10.215, -16.756], [0.851, 8.986, -16.747], [-0.958, 12.653, -16.73], [-2.189, 6.543, -16.706], [-7.039, 7.741, -16.692], [-1.064, 8.22, -16.463], [-5.91, 9.412, -16.446], [0.777, 4.549, -16.454], [1.962, 10.66, -16.437], [-2.879, 11.878, -16.414], [-4.678, 15.434, -16.38], [-4.027, 5.767, -16.346], [-4.238, 8.992, -15.255], [0.616, 7.723, -15.257], [-0.564, 1.68, -15.252], [-1.153, 11.422, -15.24], [-0.648, 6.162, -15.218], [-6.023, 12.64, -15.188], [-3.046, 15.022, -15.15], [-5.495, 7.377, -15.103], [2.422, 8.59, -15.095], [-2.401, 9.802, -15.11], [-7.221, 11.004, -15.09], [-0.977, 3.634, -14.91], [-3.624, 3.758, -14.87], [2.023, 6.158, -14.843], [-4.669, 11.011, -14.841], [0.164, 9.756, -14.796], [-1.644, 13.419, -14.82], [-2.979, 7.408, -14.73], [-7.756, 8.558, -14.732], [-4.194, 13.419, -14.721], [0.727, 4.611, -14.073], [-1.046, 8.057, -14.066], [2.024, 10.62, -14.03], [-5.883, 9.412, -14.0], [-2.792, 11.723, -13.976], [-4.104, 5.764, -13.935], [-4.724, 15.453, -13.836], [-4.256, 8.084, -12.216], [-4.244, 13.128, -12.076], [0.067, 12.222, -12.05], [0.043, 0.563, -12.0], [0.037, 3.406, -11.848], [-0.078, 9.285, -11.906], [2.087, 8.492, -10.576], [-6.315, 12.742, -10.506], [-2.224, 8.548, -10.54], [-2.079, 4.264, -10.518], [-2.092, 12.816, -10.555], [-6.333, 8.391, -10.526], [-2.171, 10.679, -8.968], [-2.121, 14.851, -8.91], [-6.314, 10.567, -8.977], [2.11, 6.394, -8.974], [2.12, 10.61, -8.966], [-2.112, 6.399, -8.978], [0.0, 10.62, -7.501], [-4.247, 6.372, -7.501], [-4.247, 10.62, -7.501], [-4.247, 14.868, -7.501], [0.0, 2.124, -7.501], [0.0, 6.372, -7.501], [0.0, 12.744, -6.048], [-4.247, 8.496, -6.048], [-4.247, 12.744, -6.048], [0.0, 0.0, -6.048], [0.0, 4.248, -6.048], [0.0, 8.496, -6.048], [-2.124, 12.744, -4.501], [-6.371, 8.496, -4.501], [-6.371, 12.744, -4.501], [2.124, 8.496, -4.501], [-2.124, 4.248, -4.501], [-2.124, 8.496, -4.501], [-2.124, 10.62, -2.952], [-2.124, 14.868, -2.952], [-6.371, 10.62, -2.952], [2.124, 6.372, -2.952], [2.124, 10.62, -2.952], [-2.124, 6.372, -2.952], [0.0, 10.62, -1.5], [-4.247, 6.372, -1.5], [-4.247, 10.62, -1.5], [-4.247, 14.868, -1.5], [0.0, 2.124, -1.5], [0.0, 6.372, -1.5], [0.0, 12.744, -0.047], [-4.247, 8.496, -0.047], [-4.247, 12.744, -0.047], [0.0, 0.0, -0.047], [0.0, 4.248, -0.047], [0.0, 8.496, -0.047], [-2.124, 12.744, 1.5], [-6.371, 8.496, 1.5], [-6.371, 12.744, 1.5], [2.124, 8.496, 1.5], [-2.124, 4.248, 1.5], [-2.124, 8.496, 1.5], [-2.124, 10.62, 3.048], [-2.124, 14.868, 3.048], [-6.371, 10.62, 3.048], [2.124, 6.372, 3.048], [2.124, 10.62, 3.048], [-2.124, 6.372, 3.048], [0.0, 10.62, 4.501], [-4.247, 6.372, 4.501], [-4.247, 10.62, 4.501], [-4.247, 14.868, 4.501], [0.0, 2.124, 4.501], [0.0, 6.372, 4.501], [0.0, 12.744, 5.954], [-4.247, 8.496, 5.954], [-4.247, 12.744, 5.954], [0.0, 0.0, 5.954], [0.0, 4.248, 5.954], [0.0, 8.496, 5.954], [-2.124, 12.744, 7.501], [-6.371, 8.496, 7.501], [-6.371, 12.744, 7.501], [2.124, 8.496, 7.501], [-2.124, 4.248, 7.501], [-2.124, 8.496, 7.501], [-2.109, 10.622, 9.046], [-2.114, 14.836, 9.048], [-6.454, 10.646, 9.075], [2.167, 6.374, 9.086], [2.215, 10.582, 9.064], [-2.114, 6.408, 9.031], [-4.229, 6.376, 10.468], [-4.264, 10.568, 10.452], [-0.005, 6.462, 10.491], [0.052, 10.59, 10.496], [-4.186, 14.83, 10.556], [-0.018, 2.118, 10.693], [-5.036, 8.524, 11.88], [-3.533, 4.194, 11.827], [-4.288, 12.611, 11.952], [-0.511, 4.382, 11.981], [-0.088, 8.585, 12.074], [-8.002, 8.364, 12.24], [-2.608, 7.28, 13.113], [2.197, 6.103, 13.13], [-1.549, 13.313, 13.175], [-2.153, 5.15, 14.004], [-5.692, 12.524, 14.135], [-0.95, 11.253, 14.169], [0.865, 3.139, 14.179], [-0.346, 1.431, 14.206], [-2.74, 14.968, 14.223], [-3.917, 8.804, 14.23], [0.89, 7.667, 14.228], [0.358, 5.239, 14.419], [-3.273, 12.446, 14.431], [3.384, 7.608, 14.49], [-1.436, 8.837, 14.461], [-4.494, 6.384, 14.508], [-2.666, 2.741, 14.579], [-2.757, 10.435, 14.601], [2.069, 9.251, 14.603], [-3.941, 4.332, 14.57], [-6.255, 9.961, 14.553], [-0.91, 6.798, 14.605], [-5.742, 8.025, 14.619], [-4.533, 14.112, 14.64], [-0.723, 3.48, 15.752], [-4.365, 10.77, 15.757], [0.454, 9.55, 15.801], [-7.423, 8.302, 15.808], [-2.555, 7.12, 15.792], [2.277, 5.917, 15.813], [-1.357, 13.193, 15.819], [0.081, 11.564, 15.995], [-1.136, 5.487, 15.993], [-4.768, 12.77, 16.032], [-2.946, 9.143, 16.066], [-5.992, 6.712, 16.075], [1.884, 7.932, 16.093], [0.69, 1.794, 16.068], [-6.641, 11.942, 16.314], [-2.975, 4.696, 16.313], [-1.77, 10.736, 16.37], [3.061, 9.529, 16.385], [0.03, 7.089, 16.396], [-4.81, 8.313, 16.401], [-3.601, 14.38, 16.41], [-2.583, 2.608, 17.426], [0.458, 4.999, 17.422], [-4.392, 6.225, 17.444], [3.485, 7.449, 17.443], [-3.186, 12.291, 17.437], [-6.219, 9.879, 17.436], [-1.366, 8.657, 17.445], [-2.002, 13.911, 17.735], [-8.072, 9.068, 17.72], [-1.398, 4.22, 17.696], [-3.218, 7.85, 17.724], [-5.048, 11.508, 17.686], [1.631, 6.632, 17.72], [-0.186, 10.282, 17.725], [-6.706, 7.447, 17.962], [-0.038, 2.603, 17.92], [-1.86, 6.23, 17.924], [-3.681, 9.888, 17.93], [-5.498, 13.514, 17.93], [1.171, 8.669, 17.949], [-0.632, 12.299, 17.927], [-3.601, 14.224, 19.097], [3.082, 9.378, 19.087], [-2.986, 4.519, 19.081], [-4.802, 8.166, 19.094], [-6.628, 11.797, 19.079], [0.041, 6.938, 19.083], [-1.777, 10.59, 19.086], [-2.225, 12.599, 19.327], [-4.048, 16.241, 19.334], [-1.618, 2.887, 19.32], [-3.434, 6.526, 19.333], [-5.258, 10.17, 19.33], [1.416, 5.308, 19.325], [-0.407, 8.957, 19.335], [-5.299, 5.723, 19.607], [-7.119, 9.367, 19.604], [-0.448, 4.507, 19.59], [-2.265, 8.149, 19.607], [-4.092, 11.789, 19.597], [2.584, 6.935, 19.603], [0.767, 10.582, 19.598], [-6.685, 7.293, 20.701], [-0.01, 2.44, 20.698], [-1.827, 6.077, 20.696], [-3.647, 9.722, 20.703], [-5.47, 13.358, 20.702], [1.203, 8.508, 20.692], [-0.617, 12.146, 20.698], [-3.69, 5.277, 20.966], [-5.511, 8.917, 20.975], [1.166, 4.06, 20.973], [-0.657, 7.701, 20.966], [-2.483, 11.348, 20.969], [-4.3, 14.986, 20.969], [2.376, 10.131, 20.968], [-4.143, 7.288, 21.214], [-5.96, 10.927, 21.21], [0.712, 6.069, 21.207], [-1.112, 9.714, 21.21], [-2.933, 13.35, 21.218], [3.744, 8.5, 21.214], [-2.323, 3.645, 21.205], [-5.277, 5.569, 22.345], [-7.096, 9.213, 22.356], [-0.424, 4.359, 22.348], [-2.242, 7.995, 22.346], [-4.068, 11.641, 22.365], [2.615, 6.773, 22.345], [0.789, 10.425, 22.347], [-3.916, 3.936, 22.58], [-5.727, 7.578, 22.59], [0.949, 2.724, 22.581], [-0.872, 6.357, 22.591], [-2.698, 10.005, 22.595], [-4.514, 13.638, 22.598], [2.164, 8.787, 22.58], [-2.734, 5.557, 22.859], [-4.559, 9.21, 22.868], [2.124, 4.342, 22.872], [0.304, 7.973, 22.859], [-1.532, 11.632, 22.862], [-3.341, 15.26, 22.865], [-0.91, 1.916, 22.865], [-4.11, 7.136, 23.962], [-5.943, 10.772, 23.987], [0.743, 5.909, 24.007], [-1.085, 9.55, 23.955], [-2.914, 13.194, 24.01], [3.773, 8.338, 23.968], [-2.309, 3.482, 23.954], [-1.112, 5.111, 24.219], [-2.942, 8.765, 24.215], [-4.753, 12.384, 24.297], [1.922, 7.543, 24.201], [0.06, 11.187, 24.238], [-5.974, 6.334, 24.205], [0.696, 1.473, 24.241]]}}, {"contact_face": "(001)", "contact_strains_percent": [-3.6, -3.6], "area_angstrom2": 90.2, "formula": "As20B40In43Ni98P26", "electron_barrier_eV": 0.03, "hole_barrier_eV": 0.72, "interface_energy_J_per_m2": 0.99, "rough_electron_barriers_at_the_semiconductors_upper_and_lower_faces_from_the_field_in_its_middle_eV": [-0.13, 0.19], "depth_of_the_deepest_atom_whose_bonding_differs_from_the_bulks_angstrom": 4.4, "k_mesh": [4, 4, 1], "largest_force_eV_per_angstrom": 0.074, "relaxation_settled": true, "thickest_mixed_layer_angstrom": 0.7, "contact_atoms": 138, "contact_atoms_over_3.6_angstrom_from_the_semiconductors": 89, "structure_from_the_learned_potential": {"lattice_angstrom": [[-8.495, 4.248, 0.0], [-4.247, -8.496, 0.0], [-1.783, -4.105, 38.951]], "species": ["Ni", "Ni", "Ni", "Ni", "Ni", "Ni", "Ni", "Ni", "Ni", "Ni", "Ni", "Ni", "Ni", "Ni", "Ni", "Ni", "B", "B", "B", "B", "B", "B", "B", "B", "Ni", "Ni", "Ni", "Ni", "Ni", "Ni", "Ni", "Ni", "Ni", "Ni", "Ni", "Ni", "Ni", "Ni", "Ni", "Ni", "P", "P", "P", "P", "P", "Ni", "In", "In", "In", "In", "In", "As", "As", "As", "As", "As", "In", "In", "In", "In", "In", "P", "P", "P", "P", "P", "In", "In", "In", "In", "In", "As", "As", "As", "As", "As", "In", "In", "In", "In", "In", "P", "P", "P", "P", "P", "In", "In", "In", "In", "In", "As", "As", "As", "As", "As", "In", "In", "In", "In", "In", "P", "P", "P", "P", "P", "In", "In", "In", "In", "In", "As", "As", "As", "As", "As", "In", "In", "In", "In", "In", "Ni", "In", "In", "In", "P", "P", "P", "P", "P", "P", "Ni", "Ni", "Ni", "Ni", "Ni", "Ni", "Ni", "Ni", "Ni", "Ni", "Ni", "Ni", "Ni", "Ni", "Ni", "Ni", "B", "B", "B", "B", "B", "B", "B", "B", "Ni", "Ni", "Ni", "Ni", "Ni", "Ni", "Ni", "Ni", "Ni", "Ni", "Ni", "Ni", "Ni", "Ni", "Ni", "Ni", "B", "B", "B", "B", "B", "B", "B", "B", "Ni", "Ni", "Ni", "Ni", "Ni", "Ni", "Ni", "Ni", "Ni", "Ni", "Ni", "Ni", "Ni", "Ni", "Ni", "Ni", "B", "B", "B", "B", "B", "B", "B", "B", "Ni", "Ni", "Ni", "Ni", "Ni", "Ni", "Ni", "Ni", "Ni", "Ni", "Ni", "Ni", "Ni", "Ni", "Ni", "Ni", "B", "B", "B", "B", "B", "B", "B", "B"], "cartesian_positions_angstrom": [[-10.12, -2.149, -16.959], [-7.271, -0.075, -16.942], [-7.671, -2.55, -16.899], [-5.553, 1.713, -16.939], [-5.147, -6.459, -16.948], [-7.597, -6.055, -16.932], [-5.875, -4.262, -16.968], [-5.462, -1.808, -16.886], [-1.3, -0.405, -16.946], [-3.027, -2.217, -16.916], [-9.388, -4.343, -16.928], [-3.758, -0.014, -16.914], [-9.722, 0.309, -16.923], [-7.992, 2.122, -16.91], [-3.428, -4.659, -16.915], [-11.837, -3.935, -16.9], [-8.689, -1.125, -15.812], [-5.521, -0.054, -15.789], [-9.761, 2.066, -15.83], [-6.595, -7.484, -15.796], [-11.881, -2.17, -15.814], [-7.643, -4.314, -15.791], [-4.454, -3.229, -15.775], [-10.811, -5.332, -15.761], [-6.97, -0.973, -14.755], [-8.541, -2.824, -14.635], [-2.309, -0.762, -14.786], [-4.105, 0.887, -14.71], [-6.494, 1.443, -14.7], [-6.734, -5.798, -14.695], [-10.406, -1.144, -14.771], [-6.172, -3.414, -14.765], [-4.857, -7.414, -14.728], [-2.728, -3.178, -14.678], [-8.332, 3.12, -14.722], [-8.743, 0.655, -14.715], [-4.335, -5.008, -14.717], [-9.109, -5.194, -14.689], [-4.591, -1.544, -14.543], [-10.932, -3.553, -14.685], [-9.733, 2.104, -13.397], [-5.349, -6.088, -13.1], [-9.996, -2.381, -13.085], [-6.213, -2.127, -13.087], [-5.09, 1.934, -13.059], [-5.93, -0.026, -12.649], [-3.375, -0.225, -12.432], [-12.36, -4.133, -12.333], [-3.994, -3.927, -12.32], [-8.573, -0.073, -12.139], [-8.257, -4.28, -12.128], [-1.743, 0.016, -10.487], [-10.636, 0.026, -10.48], [-6.167, -4.236, -10.546], [-6.429, 0.0, -10.43], [-10.461, -4.269, -10.5], [-6.38, 2.14, -8.946], [-10.632, -2.144, -8.962], [-6.367, -6.347, -8.974], [-6.386, -2.155, -8.961], [-2.116, -2.093, -8.948], [-8.495, -6.372, -7.501], [-8.495, -2.124, -7.501], [-4.247, -6.372, -7.501], [-4.247, -2.124, -7.501], [-8.495, 2.124, -7.501], [-8.495, -4.248, -6.048], [-8.495, 0.0, -6.048], [-4.247, -4.248, -6.048], [-4.247, 0.0, -6.048], [0.0, 0.0, -6.048], [-10.618, -4.248, -4.501], [-10.618, 0.0, -4.501], [-6.371, -4.248, -4.501], [-6.371, 0.0, -4.501], [-2.124, 0.0, -4.501], [-6.371, 2.124, -2.952], [-10.618, -2.124, -2.952], [-6.371, -6.372, -2.952], [-6.371, -2.124, -2.952], [-2.124, -2.124, -2.952], [-8.495, -6.372, -1.5], [-8.495, -2.124, -1.5], [-4.247, -6.372, -1.5], [-4.247, -2.124, -1.5], [-8.495, 2.124, -1.5], [-8.495, -4.248, -0.047], [-8.495, 0.0, -0.047], [-4.247, -4.248, -0.047], [-4.247, 0.0, -0.047], [0.0, 0.0, -0.047], [-10.618, -4.248, 1.5], [-10.618, 0.0, 1.5], [-6.371, -4.248, 1.5], [-6.371, 0.0, 1.5], [-2.124, 0.0, 1.5], [-6.371, 2.124, 3.048], [-10.618, -2.124, 3.048], [-6.371, -6.372, 3.048], [-6.371, -2.124, 3.048], [-2.124, -2.124, 3.048], [-8.495, -6.372, 4.501], [-8.495, -2.124, 4.501], [-4.247, -6.372, 4.501], [-4.247, -2.124, 4.501], [-8.495, 2.124, 4.501], [-8.495, -4.248, 5.954], [-8.495, 0.0, 5.954], [-4.247, -4.248, 5.954], [-4.247, 0.0, 5.954], [0.0, 0.0, 5.954], [-10.618, -4.248, 7.501], [-10.618, 0.0, 7.501], [-6.371, -4.248, 7.501], [-6.371, 0.0, 7.501], [-2.124, 0.0, 7.501], [-6.282, 2.124, 9.031], [-10.0, -2.119, 8.873], [-6.604, -6.359, 9.054], [-6.884, -2.114, 8.984], [-1.993, -2.121, 9.123], [-8.665, -1.804, 10.965], [-4.273, -3.171, 10.892], [-8.251, 1.602, 11.055], [-4.337, 1.726, 11.108], [-4.158, -7.819, 11.413], [-10.293, -0.36, 11.511], [-5.783, -5.426, 11.472], [-2.714, -0.808, 11.517], [-9.972, -3.503, 11.541], [-6.51, -1.407, 11.536], [-1.054, -0.371, 12.961], [-11.446, -3.786, 13.236], [-5.07, -1.623, 13.161], [-4.77, -6.448, 13.068], [-9.852, -1.923, 13.159], [-3.191, -4.566, 13.184], [-7.184, -5.862, 13.136], [-6.9, 0.025, 13.142], [-2.673, -2.172, 13.195], [-5.59, -4.037, 13.177], [-7.46, -2.417, 13.198], [-3.466, 0.232, 13.224], [-9.306, 0.481, 13.24], [-9.059, -4.309, 13.28], [-7.662, 2.295, 13.393], [-5.273, 1.841, 13.411], [-6.232, -7.339, 14.223], [-11.552, -2.024, 14.291], [-4.133, -3.094, 14.252], [-9.426, 2.228, 14.292], [-7.301, -4.156, 14.273], [-8.352, -0.97, 14.299], [-5.199, 0.085, 14.309], [-10.495, -5.213, 14.399], [-1.942, -0.581, 15.325], [-10.52, -3.442, 15.448], [-4.496, -7.279, 15.352], [-4.16, -1.336, 15.4], [-4.078, -4.842, 15.407], [-10.114, -1.001, 15.404], [-6.28, -5.587, 15.397], [-5.872, -3.136, 15.404], [-2.366, -3.042, 15.415], [-6.61, -0.929, 15.406], [-8.317, -2.727, 15.426], [-8.408, 0.793, 15.437], [-3.742, 1.118, 15.433], [-8.712, -5.182, 15.476], [-8.013, 3.277, 15.51], [-6.228, 1.516, 15.53], [-9.443, 2.222, 16.51], [-11.554, -2.024, 16.493], [-5.169, 0.087, 16.523], [-7.289, -4.149, 16.524], [-8.365, -0.968, 16.507], [-10.483, -5.203, 16.552], [-4.118, -3.087, 16.504], [-6.236, -7.34, 16.489], [-9.796, -1.98, 17.616], [-7.668, 2.25, 17.664], [-5.538, -4.112, 17.621], [-3.414, 0.134, 17.614], [-7.339, -2.392, 17.624], [-5.201, 1.856, 17.67], [-3.096, -4.52, 17.614], [-0.981, -0.274, 17.588], [-9.384, 0.463, 17.63], [-11.514, -3.78, 17.643], [-5.133, -1.665, 17.616], [-7.247, -5.909, 17.624], [-6.931, 0.05, 17.623], [-9.052, -4.18, 17.65], [-2.689, -2.071, 17.62], [-4.804, -6.325, 17.596], [-8.364, -0.968, 18.729], [-10.486, -5.212, 18.739], [-4.114, -3.096, 18.724], [-6.23, -7.337, 18.717], [-7.293, -4.154, 18.723], [-5.175, 0.091, 18.725], [-11.548, -2.024, 18.722], [-9.426, 2.224, 18.724], [-8.726, -5.177, 19.833], [-6.602, -0.929, 19.816], [-4.482, -7.287, 19.818], [-2.353, -3.052, 19.815], [-6.283, -5.58, 19.838], [-4.149, -1.334, 19.812], [-10.525, -3.454, 19.834], [-8.405, 0.789, 19.834], [-8.318, -2.73, 19.821], [-6.2, 1.521, 19.846], [-4.074, -4.849, 19.817], [-1.944, -0.592, 19.814], [-5.867, -3.133, 19.83], [-3.745, 1.12, 19.807], [-10.116, -1.012, 19.831], [-7.998, 3.252, 19.829], [-7.295, -4.156, 20.952], [-5.17, 0.093, 20.927], [-11.543, -2.03, 20.955], [-9.424, 2.219, 20.942], [-6.238, -7.331, 20.931], [-4.111, -3.091, 20.926], [-10.48, -5.22, 20.939], [-8.355, -0.971, 20.928]]}, "structure_relaxed_in_r2scan": {"lattice_angstrom": [[-8.495, 4.248, 0.0], [-4.247, -8.496, 0.0], [-1.784, -4.102, 38.936]], "species": ["Ni", "Ni", "Ni", "Ni", "Ni", "Ni", "Ni", "Ni", "Ni", "Ni", "Ni", "Ni", "Ni", "Ni", "Ni", "Ni", "B", "B", "B", "B", "B", "B", "B", "B", "Ni", "Ni", "Ni", "Ni", "Ni", "Ni", "Ni", "Ni", "Ni", "Ni", "Ni", "Ni", "Ni", "Ni", "Ni", "Ni", "P", "P", "P", "P", "P", "Ni", "In", "In", "In", "In", "In", "As", "As", "As", "As", "As", "In", "In", "In", "In", "In", "P", "P", "P", "P", "P", "In", "In", "In", "In", "In", "As", "As", "As", "As", "As", "In", "In", "In", "In", "In", "P", "P", "P", "P", "P", "In", "In", "In", "In", "In", "As", "As", "As", "As", "As", "In", "In", "In", "In", "In", "P", "P", "P", "P", "P", "In", "In", "In", "In", "In", "As", "As", "As", "As", "As", "In", "In", "In", "In", "In", "Ni", "In", "In", "In", "P", "P", "P", "P", "P", "P", "Ni", "Ni", "Ni", "Ni", "Ni", "Ni", "Ni", "Ni", "Ni", "Ni", "Ni", "Ni", "Ni", "Ni", "Ni", "Ni", "B", "B", "B", "B", "B", "B", "B", "B", "Ni", "Ni", "Ni", "Ni", "Ni", "Ni", "Ni", "Ni", "Ni", "Ni", "Ni", "Ni", "Ni", "Ni", "Ni", "Ni", "B", "B", "B", "B", "B", "B", "B", "B", "Ni", "Ni", "Ni", "Ni", "Ni", "Ni", "Ni", "Ni", "Ni", "Ni", "Ni", "Ni", "Ni", "Ni", "Ni", "Ni", "B", "B", "B", "B", "B", "B", "B", "B", "Ni", "Ni", "Ni", "Ni", "Ni", "Ni", "Ni", "Ni", "Ni", "Ni", "Ni", "Ni", "Ni", "Ni", "Ni", "Ni", "B", "B", "B", "B", "B", "B", "B", "B"], "cartesian_positions_angstrom": [[-10.118, -2.145, -16.941], [-7.273, -0.077, -16.972], [-7.669, -2.551, -16.889], [-5.552, 1.719, -16.936], [-5.15, -6.46, -16.947], [-7.608, -6.059, -16.949], [-5.877, -4.272, -16.98], [-5.466, -1.812, -16.884], [-1.298, -0.415, -16.957], [-3.024, -2.217, -16.905], [-9.39, -4.332, -16.945], [-3.763, -0.019, -16.931], [-9.723, 0.314, -16.921], [-7.994, 2.114, -16.908], [-3.431, -4.66, -16.939], [-11.835, -3.934, -16.918], [-8.693, -1.121, -15.846], [-5.514, -0.046, -15.833], [-9.757, 2.07, -15.834], [-6.601, -7.498, -15.853], [-11.878, -2.169, -15.851], [-7.646, -4.315, -15.835], [-4.448, -3.23, -15.821], [-10.813, -5.333, -15.802], [-6.976, -0.949, -14.799], [-8.522, -2.818, -14.592], [-2.299, -0.75, -14.787], [-4.094, 0.877, -14.72], [-6.485, 1.443, -14.724], [-6.721, -5.797, -14.74], [-10.411, -1.146, -14.777], [-6.175, -3.421, -14.798], [-4.862, -7.413, -14.768], [-2.754, -3.147, -14.655], [-8.316, 3.111, -14.728], [-8.769, 0.64, -14.706], [-4.327, -5.002, -14.743], [-9.107, -5.192, -14.712], [-4.619, -1.549, -14.553], [-10.929, -3.552, -14.705], [-9.724, 2.117, -13.386], [-5.34, -6.097, -13.123], [-10.034, -2.375, -13.076], [-6.292, -2.124, -13.139], [-5.086, 1.926, -13.084], [-5.966, -0.03, -12.671], [-3.425, -0.298, -12.433], [-12.396, -4.14, -12.357], [-3.951, -3.962, -12.35], [-8.557, -0.034, -12.123], [-8.306, -4.291, -12.126], [-1.758, 0.009, -10.498], [-10.614, 0.018, -10.462], [-6.164, -4.211, -10.589], [-6.374, -0.007, -10.431], [-10.492, -4.274, -10.501], [-6.374, 2.134, -8.94], [-10.633, -2.152, -8.954], [-6.365, -6.335, -8.991], [-6.388, -2.167, -8.959], [-2.114, -2.09, -8.943], [-8.495, -6.372, -7.501], [-8.495, -2.124, -7.501], [-4.247, -6.372, -7.501], [-4.247, -2.124, -7.501], [-8.495, 2.124, -7.501], [-8.495, -4.248, -6.048], [-8.495, 0.0, -6.048], [-4.247, -4.248, -6.048], [-4.247, 0.0, -6.048], [0.0, 0.0, -6.048], [-10.618, -4.248, -4.501], [-10.618, 0.0, -4.501], [-6.371, -4.248, -4.501], [-6.371, 0.0, -4.501], [-2.124, 0.0, -4.501], [-6.371, 2.124, -2.952], [-10.618, -2.124, -2.952], [-6.371, -6.372, -2.952], [-6.371, -2.124, -2.952], [-2.124, -2.124, -2.952], [-8.495, -6.372, -1.5], [-8.495, -2.124, -1.5], [-4.247, -6.372, -1.5], [-4.247, -2.124, -1.5], [-8.495, 2.124, -1.5], [-8.495, -4.248, -0.047], [-8.495, 0.0, -0.047], [-4.247, -4.248, -0.047], [-4.247, 0.0, -0.047], [0.0, 0.0, -0.047], [-10.618, -4.248, 1.5], [-10.618, 0.0, 1.5], [-6.371, -4.248, 1.5], [-6.371, 0.0, 1.5], [-2.124, 0.0, 1.5], [-6.371, 2.124, 3.048], [-10.618, -2.124, 3.048], [-6.371, -6.372, 3.048], [-6.371, -2.124, 3.048], [-2.124, -2.124, 3.048], [-8.495, -6.372, 4.501], [-8.495, -2.124, 4.501], [-4.247, -6.372, 4.501], [-4.247, -2.124, 4.501], [-8.495, 2.124, 4.501], [-8.495, -4.248, 5.954], [-8.495, 0.0, 5.954], [-4.247, -4.248, 5.954], [-4.247, 0.0, 5.954], [0.0, 0.0, 5.954], [-10.618, -4.248, 7.501], [-10.618, 0.0, 7.501], [-6.371, -4.248, 7.501], [-6.371, 0.0, 7.501], [-2.124, 0.0, 7.501], [-6.341, 2.129, 9.052], [-10.0, -2.125, 8.887], [-6.561, -6.365, 9.077], [-6.883, -2.113, 8.996], [-2.054, -2.122, 9.125], [-8.657, -1.918, 10.964], [-4.254, -3.143, 10.929], [-8.341, 1.729, 11.075], [-4.381, 1.972, 11.115], [-4.095, -7.81, 11.424], [-10.231, -0.378, 11.531], [-5.756, -5.389, 11.488], [-2.65, -0.784, 11.529], [-10.004, -3.56, 11.55], [-6.526, -1.415, 11.548], [-1.028, -0.366, 13.001], [-11.433, -3.8, 13.272], [-5.069, -1.624, 13.174], [-4.754, -6.442, 13.069], [-9.83, -1.92, 13.163], [-3.171, -4.551, 13.182], [-7.162, -5.855, 13.159], [-6.889, 0.018, 13.17], [-2.678, -2.132, 13.235], [-5.574, -4.03, 13.209], [-7.458, -2.424, 13.22], [-3.456, 0.26, 13.202], [-9.299, 0.496, 13.271], [-9.046, -4.31, 13.299], [-7.64, 2.282, 13.422], [-5.248, 1.835, 13.44], [-6.221, -7.336, 14.237], [-11.543, -2.018, 14.301], [-4.126, -3.089, 14.298], [-9.411, 2.242, 14.334], [-7.288, -4.154, 14.322], [-8.345, -0.97, 14.329], [-5.184, 0.08, 14.337], [-10.477, -5.221, 14.448], [-1.944, -0.577, 15.34], [-10.516, -3.438, 15.463], [-4.49, -7.273, 15.362], [-4.156, -1.335, 15.415], [-4.073, -4.842, 15.405], [-10.113, -1.003, 15.405], [-6.272, -5.593, 15.415], [-5.869, -3.132, 15.43], [-2.358, -3.044, 15.427], [-6.607, -0.935, 15.417], [-8.318, -2.73, 15.441], [-8.397, 0.79, 15.457], [-3.732, 1.112, 15.443], [-8.695, -5.186, 15.491], [-8.011, 3.281, 15.52], [-6.217, 1.505, 15.536], [-9.435, 2.223, 16.513], [-11.556, -2.026, 16.507], [-5.164, 0.088, 16.542], [-7.281, -4.153, 16.539], [-8.365, -0.971, 16.52], [-10.478, -5.207, 16.547], [-4.114, -3.094, 16.509], [-6.228, -7.344, 16.508], [-9.795, -1.986, 17.616], [-7.669, 2.25, 17.657], [-5.534, -4.122, 17.623], [-3.409, 0.125, 17.616], [-7.332, -2.394, 17.624], [-5.205, 1.857, 17.67], [-3.093, -4.522, 17.604], [-0.974, -0.276, 17.595], [-9.393, 0.458, 17.628], [-11.513, -3.784, 17.645], [-5.135, -1.671, 17.615], [-7.25, -5.913, 17.629], [-6.936, 0.05, 17.626], [-9.053, -4.177, 17.643], [-2.689, -2.071, 17.616], [-4.806, -6.328, 17.608], [-8.367, -0.968, 18.724], [-10.488, -5.21, 18.738], [-4.109, -3.093, 18.725], [-6.23, -7.341, 18.723], [-7.292, -4.154, 18.72], [-5.175, 0.088, 18.716], [-11.547, -2.027, 18.72], [-9.427, 2.221, 18.72], [-8.725, -5.182, 19.811], [-6.597, -0.936, 19.811], [-4.476, -7.296, 19.821], [-2.353, -3.054, 19.806], [-6.278, -5.584, 19.83], [-4.144, -1.332, 19.804], [-10.521, -3.453, 19.822], [-8.398, 0.789, 19.815], [-8.319, -2.726, 19.806], [-6.201, 1.518, 19.845], [-4.075, -4.854, 19.799], [-1.948, -0.596, 19.805], [-5.871, -3.13, 19.815], [-3.748, 1.122, 19.796], [-10.12, -1.01, 19.822], [-7.997, 3.247, 19.822], [-7.298, -4.153, 20.921], [-5.171, 0.096, 20.909], [-11.544, -2.03, 20.933], [-9.422, 2.216, 20.923], [-6.239, -7.332, 20.913], [-4.114, -3.095, 20.907], [-10.48, -5.221, 20.922], [-8.358, -0.969, 20.909]]}}], "notes_on_the_results": {"notes": ["in cell 1 the two interfaces together are rich in the semiconductor's anions, as the search could choose among a face's endings and add atoms; a real contact with fewer to draw on could have another barrier", "at electron barriers under 0.10 eV the Fermi level is inside r²SCAN's own conduction band, whose electrons may hold the barrier up", "the search could add or remove atoms at the chemical potentials given, as if from a reservoir, and the interface energy includes what that gained; had the two crystals been their only source, with pure elements left over or the alloy's proportions shifted, the same cells would give 1.31 J/m², or less if those elements reacted in turn", "along (001) this ordered alloy is a stack of pure planes, and the search tried only three of each face's four endings, so which parent compound's layer meets the contact, and a surplus of up to a plane, may come from that limit or from only a slight preference"]}, "run_times": ["structure search with the learned potential PET-MAD, 2 runs (227 to 300 atoms): 1,667 to 1,809 s each on 16 vCPUs (AMD EPYC).", "r²SCAN relaxation in our DFT code (300 atoms): 420 s on 60 vCPUs (Intel Xeon).", "r²SCAN single point in our DFT code (300 atoms): 2,965 s on 60 vCPUs (Intel Xeon).", "r²SCAN relaxation in our DFT code (227 atoms): 526 s on 16 vCPUs (AMD EPYC).", "r²SCAN single point in our DFT code (227 atoms): 306 s on 60 vCPUs (AMD EPYC)."]}